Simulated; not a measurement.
{"formula": "Ru2HfSi", "space_group": "Cmcm", "property": "optical response and colour of a metal", "method": {"name": "r²SCAN", "program": "dft", "known_error": "In our tests on 21 metals, its reflectance near 633 nm missed the measured one by 4 percentage points in the median, but by 19 to 28 in copper, TiN and AuAl₂, and in an earlier test by 38 in VN."}, "notes": ["The spectrum is that of independent particles, without local fields or spin–orbit coupling. The free electrons' damping isn't calculated, but taken as 0.1 eV. The transitions between bands are smeared by 0.1 eV, and their lifetimes, which would smooth peaks and dips, are left out.", "A reflectance is a flat surface's at normal incidence, and the colour is that of its mirror reflection in daylight. They and ε are means over polarisations. The film is free-standing and has that mean ε, and the sunlight is AM1.5G. The sphere is far smaller than the wavelength, and a value for a range is a mean over photon energy.", "The lowest plasmon is taken as the first energy at which ε₁ rises through zero with an ε₂ under 2, or under 5 if that zero is sharp. The strongest peak of energy loss can lie far higher. Over 8 eV ε₁ often grazes zero, so the plasmon can be many eV wide, and another zero could have counted. Its energy hasn't been tested against measurement."], "structure": {"cell": {"a": 3.13, "b": 10.379, "c": 7.336}, "sites": [["Ru", "8f", 0, 0.138, 0.0395], ["Hf", "4c", 0, 0.4614, 0.25], ["Si", "4c", 0, 0.7376, 0.25]], "relaxed_in": "r²SCAN", "starting_structure": "a calculated one from the Alexandria database"}, "values": {"unscreened_plasma_energy_of_free_electrons_eV": 3.14, "least_unscreened_plasma_energy_over_polarisations_eV": 2.91, "polarisation_of_plasmon_and_onset": "along c", "lowest_plasmon_eV": 22.33, "interband_onset_eV": null, "reflectance_percent": {"450 nm": 50, "550 nm": 53, "633 nm": 52, "650 nm": 51}, "permittivity_at_633_nm": {"ε1": 15, "ε2": 21}, "interband_ε2": {"0.5 eV": 25, "0.75 eV": 18, "1 eV": 18, "1.25 eV": 23, "1.5 eV": 21, "2 eV": 21, "3 eV": 20, "5 eV": 12}, "colour_CIELAB": {"L*": 77, "a*": -1, "b*": 2, "C*": 2}, "sunlight_absorbed_by_an_opaque_piece_percent": 49, "daylight_through_a_10_nm_film_percent": 18, "width_of_hyperbolic_range_eV": 0.0, "absorption_of_a_small_sphere_in_water_um2_per_um3": {"400 to 700 nm": 9.5, "700 to 1350 nm": 3.6}, "mean_interband_ε2_from_800_to_2500_nm": 20}, "ground_state": {"method": "r²SCAN", "program": "dft", "energy_above_hull_meV_per_atom": 83, "magnetic_order": "none"}, "notes_on_the_results": {"notes": ["The free electrons' plasma energy is 3.14 eV (3.0 along a, 2.9 along b and 3.5 along c). The plasmon is given for light polarised along c, where the crystal conducts best. That polarisation's ε₁ first rises through zero at 0.62 eV, but with an ε₂ of 24 that is too damped to count as a plasmon. The lowest zero that is sharp, or has little loss, is the plasmon at 22.33 eV.", "Up to 8 eV, the mean ε₂ of the transitions between bands has a local peak of 26 at 2.3 eV. For light polarised along c, the ε₂ of the transitions between bands is already over 1 at 0.3 eV, the lowest energy that is looked at, so no onset is given. A clear window, in which it stays under 1 just above the plasmon, is looked for only where the plasmon lies under 5 eV.", "At 633 nm, by axis, ε is −0.15 + 23i along a, 19 + 13i along b and 26 + 27i along c. Depending on the polarisation, it reflects 56% along a, 45% along b and 55% along c, a contrast of 11 points.", "The absorption of a small sphere of it in water has no strong, clear peak between 0.5 and 5 eV, but rises to 45 μm² per μm³ by 5 eV. The sphere's plasmon needs ε₁ near −3.5 and a small ε₂.", "From 5.26 eV to 6.76 eV, ε₁ is negative for one polarisation and positive for another, and that is the widest of several such stretches. But to count as hyperbolic it has to be larger in size than ε₂ in both, and no such range is 0.05 eV wide. Within that stretch it comes nearest at 5.64 eV, where ε is −2.5 + 12i along a, 2.6 + 9.0i along b and −3.8 + 13i along c.", "The remaining notes are on the crystal's structure and ground state.", "The crystal lies 83 meV per atom above another structure of this formula, one from the Materials Project in space group Fm-3m."]}, "run_times": {"this_property": ["r²SCAN single point with independent-particle optics (8 atoms, 576 k-points, 288-point k-mesh for the optics, 130 bands, k·p interpolation between the k-points): 2.6 min on 4 vCPUs (Intel Xeon)."]}}